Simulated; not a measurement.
{"formula": "NaLiMnSe2", "space_group": "P3m1", "property": "magnetic ground state among collinear orders", "method": {"name": "r²SCAN", "program": "dft", "known_error": "On insulators without a U in our tests, it told rightly whether a magnet has a net moment or is an antiferromagnet in 124 of 135, missed measured ordered moments by 0.4 μB on average, and gave an order to 9 of 22 that really have none. Its competing phases and elements may have used any of our builds. Put on one zero, their energies agreed within 0.13 meV per atom in nine of ten, but about one magnetic run in fifty ended in another state."}, "notes": ["The moments are spins alone, and a site's is that within a sphere whose radius is about 0.4 of its atom's shortest bond.", "A label such as Se2 counts that element's sites, in the structure's order."], "caution": "Some of these results are doubtful; see the notes after them.", "values": {"magnetic_order": "antiferromagnetic", "kind_of_order_is_decided_in_this_method": true, "net_moment_μB_per_formula_unit": 0.0, "site_moments_μB": {"Mn": [4.24, -4.24], "Se2": [0.04, -0.04]}, "list_of_orders": [{"order": "the ground state's order (spins opposed in 2/3 of the Mn–Mn pairs at 4.24 Å, none at 7.05 Å and 1/3 at 7.35 Å)", "energy_meV_per_magnetic_atom": -66}, {"order": "spins opposed in 2/3 of the Mn–Mn pairs at 4.24 Å, all at 7.05 Å and 1/3 at 7.35 Å", "energy_meV_per_magnetic_atom": -66}, {"order": "spins opposed in 2/3 of the Mn–Mn pairs at 4.24 Å, none at 7.05 Å and 2/3 at 7.35 Å", "energy_meV_per_magnetic_atom": -65}, {"order": "spins opposed in 2/3 of the Mn–Mn pairs at 4.24 Å, all at 7.05 Å and 2/3 at 7.35 Å", "energy_meV_per_magnetic_atom": -65}, {"order": "parallel spins", "energy_meV_per_magnetic_atom": 0}]}, "structure": {"cell": {"a": 4.216, "c": 7.062}, "sites": [["Na", "1a", 0, 0, 0], ["Li", "1b", "1/3", "2/3", 0.3281], ["Mn", "1c", "2/3", "1/3", 0.593], ["Se", "1b", "1/3", "2/3", 0.7143], ["Se", "1c", "2/3", "1/3", 0.2394]], "relaxed_in": "r²SCAN", "starting_structure": "a calculated one, made by putting other elements into a structure from the Materials Project or the Crystallography Open Database and relaxing it with the learned potential PET-OMat"}, "ground_state": {"method": "r²SCAN", "program": "dft", "energy_above_hull_meV_per_atom": 0}, "notes_on_the_results": {"notes": ["By their coarse meshes of k-points, the list's energies can be several meV off.", "Spins are opposed in 2/3 of the Mn–Mn pairs at 4.22 Å. The spins form (110) layers 2.1 Å apart, two up and two down.", "This is the lowest state found from six collinear starts. The list's distances and energies, per Mn, are from rougher runs with fewer k-points, on the structure relaxed from parallel spins. With the two compared states relaxed and with the full k-points, this state lies 70 meV per Mn below parallel spins. The list leaves out further states, from −3.4 up.", "By our own fit to the orders' energies, the Mn–Mn pairs at 4.24 Å favour opposed spins, yet this order has 1/3 of them parallel. So a non-collinear order, which this search leaves out, is likely to be lower.", "Without a U, the gap in r²SCAN of a compound with moments on an open d shell can be several times too narrow."]}}